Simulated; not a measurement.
{"formula": "CsCrTiF6", "space_group": "C2", "property": "relaxed structure and formation energy", "method": {"name": "r²SCAN+U (U = 1 eV on Cr and 1.4 eV on Ti)", "program": "dft", "known_error": "On oxides and halides with a U in our tests, it missed measured formation enthalpies by 0.03 eV per atom and volumes by 1% on average. Its competing phases and elements may have used any of our builds. Put on one zero, their energies agreed within 0.13 meV per atom in nine of ten, but about one magnetic run in fifty ended in another state."}, "notes": ["A learned potential took the relaxation's first steps, and DFT finished it. No distortion of lower symmetry was looked for, except any that an order of spins or orbitals brings, so the crystal may be unstable against one.", "The hull is built from a list of measured and predicted phases of these elements, in the same method. Most of those were relaxed by a learned potential and then loosely by DFT, which in a few left the potential's cell as it was.", "The energies of the metals with a U, and of O₂, F₂ and Cl₂, each have a shift that is fitted to measured formation enthalpies.", "In our tests on fluorides of Cr and Co, the method favoured the metal's higher valence by about 0.2 eV per metal atom, which bears on the energy above the hull.", "A label such as Cs1 counts that element's sites, in the structure's order.", "The formation energy is relative to bcc Cs, Cr's fitted energy, Ti's fitted energy and F₂'s fitted energy.", "Our list of phases has no other structure of this formula, so none was compared.", "In our tests on five chlorides and bromides, the gap in r²SCAN with a U was up to 1.5 eV too narrow. We have tested no fluoride, whose gap may be several eV too narrow.", "r²SCAN+U can choose the wrong magnetic order, or give one to a crystal that really has none.", "With a U, an order of the d orbitals can distort a crystal far more than it really does."], "caution": "Some of these results are doubtful; see the notes after them.", "values": {"formation_energy_eV_per_atom": -3.27, "energy_above_hull_meV_per_atom": 8, "band_gap_eV": 1.46, "gap_is_direct": true, "least_direct_gap_eV": 1.46, "density_g_per_cm3": 3.82, "volume_Å3_per_atom": 16.76, "magnetic_order": "ferromagnetic", "kind_of_order_is_decided_in_this_method": true, "net_moment_μB_per_formula_unit": 5.0, "dimensions_of_bonding": 3, "is_polar": false, "nearest_neighbours_Å": {"Ti–F": 1.9, "Cr–F": 1.99, "Cs–F": 3.0}, "neighbours": {"Cs1 and Cs2": "12 F at 3.00 to 3.70 Å [more F from 3.89 Å]", "Cr": "6 F (4 at 1.99 to 2.00 and 2 at 2.34 to 2.35 Å) [CrF₆ octahedron, uneven bonds, angles 81 to 99°]", "Ti": "6 F (2 at 1.90 and 4 at 2.02 Å) [TiF₆ octahedron, angles 85 to 95°]", "F1 and F4": "2 Ti at 2.02 Å (144° apart) and 1 Cs at 3.43 to 3.46 Å", "F2 and F3": "2 Cr at 1.99 Å (132° apart) and 1 Cs at 3.20 to 3.22 Å", "F5 and F6": "1 Cr at 2.00 Å, 1 Ti at 2.02 Å (Cr–F–Ti 138°) and 2 Cs at 3.37 to 3.63 Å", "F7 and F8": "1 Ti at 1.90 Å, 1 Cr at 2.34 to 2.35 Å (Ti–F–Cr 127°) and 2 Cs (1 at 3.00 and 1 at 3.61 to 3.64 Å)"}, "shortest_distances_of_other_pairs_Å": {"Cr–Cr": 3.63, "Cr–Ti": 3.75, "Ti–Ti": 3.85}, "lowest_mixture_of_other_formulas": [{"formula": "CsTiF4", "space_group": "P4/nmm", "share_of_atoms": 0.5, "formation_energy_eV_per_atom": -3.555, "structure_is_from": "the Materials Project"}, {"formula": "CsCr3F9", "space_group": "P6/mmm", "share_of_atoms": 0.361, "formation_energy_eV_per_atom": -3.022, "structure_is_from": "Alexandria"}, {"formula": "TiF3", "space_group": "C2/c", "share_of_atoms": 0.111, "formation_energy_eV_per_atom": -3.682, "structure_is_from": "the Materials Project"}, {"formula": "Cr", "share_of_atoms": 0.028}], "energy_above_that_mixture_meV_per_atom": 8}, "structure": {"cell": {"a": 10.426, "b": 10.792, "c": 7.265, "beta": 132.41}, "sites": [["Cs", "2a", 0, 0, 0], ["Cs", "2b", 0, 0.2549, 0.5], ["Cr", "4c", 0.0001, 0.6261, 0.7502], ["Ti", "4c", 0.25, 0.3759, 0.2497], ["F", "2a", 0, 0.3179, 0], ["F", "2a", 0, 0.7015, 0], ["F", "2b", 0, 0.551, 0.5], ["F", "2b", 0, 0.9339, 0.5], ["F", "4c", 0.2009, 0.5194, 0.373], ["F", "4c", 0.2019, 0.7322, 0.8742], ["F", "4c", 0.2155, 0.4754, 0.0041], ["F", "4c", 0.2155, 0.7762, 0.5048]], "relaxed_in": "r²SCAN+U (U = 1 eV on Cr and 1.4 eV on Ti)", "before_relaxation": {"source": "a calculated one from the Alexandria database", "space_group": "Imma", "cell": {"a": 7.423, "b": 7.791, "c": 10.881}, "sites": [["Cs", "4e", 0, 0.25, 0.6252], ["Cr", "4c", 0.25, 0.25, 0.25], ["Ti", "4a", 0, 0, 0], ["F", "4e", 0, 0.25, 0.3217], ["F", "4e", 0, 0.25, 0.961], ["F", "16j", 0.1896, 0.0348, 0.125]]}}, "notes_on_the_results": {"notes": ["The crystal's structure is within 0.1 Å of space group C2/c.", "The crystal's relaxation began in space group Imma with 18 atoms in the primitive cell, and didn't keep that symmetry.", "Through its 6 F, Cr shares corners with 2 Cr (Cr–F–Cr 132°) and 4 Ti. Through its 6 F, Ti shares corners with 4 Cr and 2 Ti (Ti–F–Ti 144°). That count leaves out Cs.", "The lowest calculated mixture of competing phases rests on the fitted energy of Cr, with which that metal's compounds are usually off by 0.1 eV for each of its atoms, and seldom by over 0.3. Alloys and other metal-rich compounds of Cr are left out in r²SCAN+U, and one of them might lower the mixture.", "Occupations of the d shells' natural orbitals, out of 1 for each spin, with U = 1 eV on Cr and 1.4 eV on Ti: Cr, majority 0.99 × 2, 0.98, 0.95, 0.18 and minority 0.13, 0.07, 0.05, 0.03 × 2; Ti, majority 0.99, 0.21, 0.15, 0.12, 0.11 and minority 0.18, 0.15, 0.09 × 2, 0.06.", "The electrons with a U may settle in several states, and this is the lowest that a search found in this cell. The orbitals with a U have less symmetry than the starting structure, and the atoms were free to follow.", "The band gap is direct, at the zone-boundary point k = (0, 1, 0). Both edges of the gap belong to the majority spin. Here k is in the reciprocal axes of the conventional cell."]}, "run_times": {"relaxation_and_ground_state": ["The learned potential PET-OMat, first guess at the structure, which DFT may not use (18 atoms): 10 s on 4 vCPUs (AMD EPYC).", "r²SCAN+U single point, 18 runs (spin-polarised): from 19 s (18 atoms, 3×3×3 k-mesh, light settings) to 51 s (36 atoms, 8 k-points, light settings) on 4 vCPUs (Intel Xeon), summing to 10 min.", "r²SCAN+U single point, 33 runs (spin-polarised): from 16 s (18 atoms, 36 k-points, light settings) to 2.6 min (72 atoms, 64 k-points) on 16 vCPUs (Intel Xeon), summing to 24 min.", "r²SCAN+U search for the lowest filling of the orbitals, 3 runs (spin-polarised, light settings): from 48 s (36 atoms, 4 k-points) to 3.9 min (18 atoms, 2×2×2 k-mesh) on 4 vCPUs (Intel Xeon), summing to 7.2 min.", "r²SCAN+U relaxation, 6 runs (spin-polarised): from 12 s (18 atoms, 3×3×3 k-mesh, 6 steps) to 5.4 min (36 atoms, 128 k-points, 3 steps) on 16 vCPUs (Intel Xeon), summing to 9.0 min.", "r²SCAN+U single point with band energies, 2 runs (18 atoms, 5×5×5 k-mesh, spin-polarised): 33 s (bands at 37 k-points) and 40 s (bands at 78 k-points) on 16 vCPUs (Intel Xeon).", "Together these used 10 vCPU-hours."]}}